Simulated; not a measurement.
{"formula": "Ti4In2BN", "space_group": "P-3m1", "property": "Bader charges", "method": {"name": "r²SCAN, with Bader's analysis of the density", "program": "our DFT code", "known_error": "In our tests on over 100 crystals, our DFT code's and VASP's mean charges of an element differed by 0.01 e in the median, and by about 0.3 e at most, in perchlorates, where our DFT code's match a calculation with all the electrons."}, "notes": ["A Bader charge is not an oxidation state: in a salt it's usually smaller, and in an alloy it also counts how the atoms share the space.", "Our own script averages the atoms' charges, and gives any maximum of the density on a bond between two like atoms of a non-metal or metalloid to those atoms.", "Electrons between the atoms, as in an electride, count as an atom's unless the density has a maximum there."], "structure": {"cell": {"a": 3.156, "c": 14.138}, "sites": [["Ti", "2d", "1/3", "2/3", 0.0838], ["Ti", "2d", "1/3", "2/3", 0.4248], ["In", "2d", "1/3", "2/3", 0.7445], ["B", "1a", 0, 0, 0], ["N", "1b", 0, 0, 0.5]], "relaxed_in": "r²SCAN", "starting_structure": "a calculated one from the Open Quantum Materials Database"}, "values": {"mean_charges_e": {"Ti": 1.4, "In": -0.83, "B": -1.97, "N": -1.98}, "mean_basin_volumes_Å3": {"Ti": 10.6, "In": 26.1, "B": 14.9, "N": 12.4}}, "ground_state": {"method": "r²SCAN", "program": "our DFT code", "energy_above_hull_meV_per_atom": 67, "magnetic_order": "none"}, "run_times": {"this_property": ["Our DFT code, r²SCAN single point with Bader charges (8 atoms, 972 k-points): 26 s on 4 vCPUs (AMD EPYC)."]}}